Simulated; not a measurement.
{"formula": "GdPd2Si2", "space_group": "I4/mmm", "property": "magnetic ground state among collinear orders", "method": {"name": "r²SCAN", "program": "dft", "known_error": "On compounds whose moments are Gd's in our tests, it told rightly whether a magnet has a net moment or is an antiferromagnet in 74 of 88, and gave a net moment to 14 of the 68 antiferromagnets. Its competing phases and elements may have used one too. Put on one zero, their energies agreed within 0.13 meV per atom in nine of ten, but about one magnetic run in fifty ended in another state."}, "notes": ["The moments are spins alone, and a site's is that within a sphere whose radius is about 0.4 of its atom's shortest bond.", "r²SCAN can choose the wrong magnetic order in a metal."], "caution": "Some of these results are doubtful; see the notes after them.", "structure": {"cell": {"a": 4.16, "c": 9.922}, "sites": [["Gd", "2a", 0, 0, 0], ["Pd", "4d", 0, 0.5, 0.25], ["Si", "4e", 0, 0, 0.3822]], "relaxed_in": "r²SCAN", "starting_structure": "a calculated one from the Materials Project"}, "values": {"magnetic_order": "antiferromagnetic", "kind_of_order_is_decided_in_this_method": true, "net_moment_μB_per_formula_unit": 0.0, "site_moments_μB": {"Gd": [7.11, -7.11]}, "list_of_orders": [{"order": "the ground state's order (spins opposed in half of the Gd–Gd pairs at 4.16 Å and half at 5.77 Å)", "energy_meV_per_magnetic_atom": -14.7}, {"order": "spins opposed in all of the Gd–Gd pairs at 4.16 Å and half at 5.77 Å", "energy_meV_per_magnetic_atom": -8.0}, {"order": "spins opposed in none of the Gd–Gd pairs at 4.16 Å and all at 5.77 Å", "energy_meV_per_magnetic_atom": -6.6}, {"order": "parallel spins", "energy_meV_per_magnetic_atom": 0}]}, "ground_state": {"method": "r²SCAN", "program": "dft", "energy_above_hull_meV_per_atom": 0}, "notes_on_the_results": {"notes": ["By their coarse meshes of k-points, the list's energies can be several meV off.", "Learned potentials relaxed some other structures of this formula and put them higher, and DFT didn't calculate them, so one may still be lower.", "Spins are opposed in half of the Gd–Gd pairs at 4.16 Å and in half at 5.77 Å. The spins form alternating (101) layers, 3.8 Å apart.", "This is the lowest state found from four collinear starts. The list's distances and energies, per Gd, are from rougher runs with fewer k-points, on the structure relaxed from parallel spins. With the full k-points, and relaxed only where that promised a gain, this state lies 12.2 meV per Gd below parallel spins. Relaxing this order promised next to no gain, so its structure is the one to which the parallel start relaxed."]}}